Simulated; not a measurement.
{"formula": "Sr10O(PO4)6", "space_group": "P3", "property": "spontaneous polarisation and its reversal", "method": {"name": "r²SCAN, by the Berry phase along a path from a relaxed non-polar structure, at 0 K", "program": "The DFT code, with our own scripts for that structure, the path, the branch and the barrier", "known_error": "In our tests on 22 ferroelectric phases, the polarisation at 0 K was typically 28% from the one measured at finite temperature and usually too high, by half or more in all five with barriers under 5 meV per atom. At worst it was 6.6 times the measured one in SrBi₂Ta₂O₉ and 3.5 times in Sn₂P₂S₆, or 1.9 and 2.3 times other published values, which we took up only after seeing those misses. No measurement tests the barrier or the field."}, "notes": ["The polarisation is the change from the reference, a non-polar structure halfway to the reversed crystal, on the one branch that the Berry phase follows over 7 points of a path from there to the crystal, which are interpolated and not relaxed. It is the charge that this route carries, and one that moves other atoms, or turns whole molecules, can give another size or the opposite sign.", "The reference was relaxed with its symmetry held, and is given with its own axes, origin and order of sites.", "The shifts of the crystal's sites run from the reference to the crystal, and are measured from the mean of the O atoms.", "The reference is the top of the path. Another route could be easier.", "The ideal field comes from the path's steepest slope of the energy against the polarisation, with the whole crystal turning over at once. Real crystals switch at far lower fields, by moving the walls between domains, if they don't break down first.", "Of four far references that were found, DFT was given only the one that a learned potential, PET-OMat, chose after relaxing each itself. No value here is the potential's.", "References were sought only in the crystal's primitive cell. An antipolar order that needs a larger cell wasn't tried, and could lie far lower, even below the crystal.", "The remaining notes are on the crystal's structure and ground state.", "The gap in r²SCAN is typically 20 to 30% too narrow, by our tests."], "caution": "Some of these results are doubtful; see the notes after them.", "structure": {"cell": {"a": 9.744, "c": 7.264}, "sites": [["Sr", "1a", 0, 0, 0], ["Sr", "1a", 0, 0, 0.4913], ["Sr", "1b", "1/3", "2/3", 0.0292], ["Sr", "1b", "1/3", "2/3", 0.5213], ["Sr", "3d", 0.4107, 0.3492, 0.7672], ["Sr", "3d", 0.4299, 0.1086, 0.2547], ["P", "3d", 0.027, 0.3039, 0.7613], ["P", "3d", 0.0727, 0.7083, 0.2644], ["O", "1c", "2/3", "1/3", 0.164], ["O", "3d", 0.038, 0.611, 0.0851], ["O", "3d", 0.0954, 0.8799, 0.7281], ["O", "3d", 0.1448, 0.4837, 0.7727], ["O", "3d", 0.1833, 0.1831, 0.254], ["O", "3d", 0.1952, 0.4496, 0.2867], ["O", "3d", 0.3054, 0.0687, 0.94], ["O", "3d", 0.3649, 0.0951, 0.6074], ["O", "3d", 0.4063, 0.4075, 0.4288]], "relaxed_in": "r²SCAN", "starting_structure": "a calculated one from the Materials Project"}, "values": {"spontaneous_polarisation_μC_per_cm2": 2.3, "switching_barrier_upper_bound_meV_per_atom": 1.2, "polar_well_depth_upper_bound_meV_per_atom": 1.2, "ideal_switching_field_upper_bound_MV_per_cm": 9.1, "its_components_along_the_axes_μC_per_cm2": {"c": 2.3}, "quanta_between_branches_μC_per_cm2": {"c": 19.5}, "shifts_along_the_polarisation_Å": {"Sr1": -0.1, "Sr2": -0.09, "Sr3": 0.12, "Sr4": 0.12, "Sr5": 0.06, "Sr6": -0.03, "P1": 0.02, "P2": 0.04, "O1": -0.69, "O2": 0.0, "O3": -0.22, "O4": 0.1, "O5": -0.04, "O6": 0.2, "O7": 0.09, "O8": 0.13, "O9": -0.03}, "reference_band_gap_eV": 2.93, "reference_energy_above_the_crystal_meV_per_atom": 1.2, "reference_structure": {"space_group": "P-6", "cell": {"a": 9.778, "c": 7.287}, "sites": [["Sr", "2g", 0, 0, 0.2452], ["Sr", "2h", "1/3", "2/3", 0.2456], ["Sr", "3j", 0.4274, 0.1053, 0], ["Sr", "3k", 0.4047, 0.3488, 0.5], ["P", "3j", 0.076, 0.7092, 0], ["P", "3k", 0.0249, 0.3009, 0.5], ["O", "1e", "2/3", "1/3", 0], ["O", "3j", 0.0054, 0.8194, 0], ["O", "3j", 0.1962, 0.4543, 0], ["O", "3k", 0.0928, 0.8823, 0.5], ["O", "3k", 0.1433, 0.4804, 0.5], ["O", "6l", 0.0234, 0.6045, 0.1736], ["O", "6l", 0.3343, 0.0842, 0.3309]]}}, "ground_state": {"method": "r²SCAN", "program": "dft", "energy_above_hull_meV_per_atom": 14, "magnetic_order": "none"}, "notes_on_the_results": {"notes": ["The path has a gap at every point that was calculated.", "Another reference, in space group P-3, lies 2.8 meV per atom above the crystal. Its unrelaxed path's barrier is 2.8 meV per atom. By that route the polarisation would be 7.5 μC/cm² along −c, since other atoms end in other places, and so more or less charge is carried across the crystal.", "The search went on to far references, which take a large shear, or a shift of over 1.2 Å for some atom or 0.56 Å as a root mean square. Their paths' values are printed only for comparison, since a real crystal may well not switch by so long a route.", "A far one, in space group P-6, lies 707 meV per atom above the crystal. Its unrelaxed path's barrier is 812 meV per atom, and it carries 7.5 μC/cm²."]}, "run_times": {"this_property": ["r²SCAN relaxation, 3 runs (41 atoms): from 14 s (18 k-points, 6 steps) to 43 s (36 k-points, 14 steps) on 16 vCPUs (Intel Xeon), summing to 86 s.", "r²SCAN single point, 3 runs (41 atoms, 80 k-points): 20 to 30 s each on 16 vCPUs, summing to 72 s.", "r²SCAN single point with band energies, 6 runs (41 atoms): from 8 s (18 k-points, bands at 7 k-points) to 42 s (36 k-points, bands at 49 k-points) on 16 vCPUs, summing to 2.3 min.", "r²SCAN single point with Berry-phase polarisation, 2 runs (41 atoms, 36 k-points): 40 to 47 s each on 4 vCPUs (Intel Xeon).", "r²SCAN single point with Berry-phase polarisation, 20 runs (41 atoms, 36 k-points): 10 to 30 s each on 16 vCPUs, summing to 6.7 min.", "The learned potential PET-OMat, screening of polarisation-switching paths (41 atoms, 4 paths): 71 s on 4 vCPUs (AMD EPYC).", "Together these used 3.3 vCPU-hours."]}}